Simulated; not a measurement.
{"formula": "Sr6CaZr(BO3)6", "space_group": "R-3", "property": "point defect", "of": {"defect": "F on O's site", "site": ["O", "18f", 0.006, 0.264, 0.1906]}, "method": {"name": "DD-RSH-CAM supercell at one k-point, with the atoms held where r²SCAN left them after a search in PBEsol, and corrected for its size", "program": "VASP 6.6.1, with our DFT code for the band gap and the permittivities, and pydefect 0.10.1 for the correction", "known_error": "Seventeen donors' levels were 0.19 eV from measured ones on average, but the six deeper than 0.1 eV were 0.4 off and the worst 1.7."}, "notes": ["Only the nearest neighbours are listed, so longer bonds may be left out.", "The remaining notes are on the crystal's structure and ground state.", "The gap in r²SCAN is typically 20 to 30% too narrow, by our tests."], "caution": "Some of these results are doubtful; see the notes after them.", "structure": {"cell": {"a": 12.298, "c": 9.349}, "sites": [["Sr", "18f", 0.0365, 0.4664, 0.3133], ["Ca", "3a", 0, 0, 0], ["Zr", "3b", 0, 0, 0.5], ["B", "18f", 0.0598, 0.1968, 0.2371], ["O", "18f", 0.006, 0.264, 0.1906], ["O", "18f", 0.0353, 0.8673, 0.1531], ["O", "18f", 0.0449, 0.1601, 0.3819]], "relaxed_in": "r²SCAN", "starting_structure": "a calculated one from the Materials Cloud three-dimensional crystals database, as copied in the data set Massive Atomic Diversity"}, "values": {"host_band_gap_eV": 8.28, "stable_charges": null, "transition_levels": [{"charges": "+1/-1", "above_valence_band_eV": null, "below_conduction_band_eV": null}]}, "ground_state": {"method": "r²SCAN", "program": "our DFT code", "energy_above_hull_meV_per_atom": 0, "magnetic_order": "none"}, "notes_on_the_results": {"notes": ["Charges from +1 to −3 were calculated, in a supercell of 128 atoms whose images lie 12.3 Å apart. There, at one mean-value k-point, away from Γ, VASP relaxed 19 defect structures with PBEsol, and then, with r²SCAN, the best at each charge that the defect held. A relaxation stops, often at its first step in the second functional, once it is predicted to gain under 4 meV more in the first or 8 meV in the second, and that gain is counted. One that runs out of steps may have up to 50 meV left. The size correction (after Kumagai and Oba) uses a static permittivity of 11.7 to 12.0 by axis. Of three sites it is on the one that is lowest at a charge of +1, by 0.04 and 0.51 eV in PBEsol. Its other charges were started only there, and on another site its levels may differ.", "VASP then ran DD-RSH-CAM on five of the defect's structures and on the perfect cell, with the atoms held. Those are the states that were stable in r²SCAN or might become so, and the hybrid hasn't tested any other charge. The valence-band top is the perfect cell's highest level, moved by r²SCAN's step from its k-point to the true top, and the gap of 8.3 eV is DD-RSH-CAM's by our DFT code. DD-RSH-CAM's share of exact exchange falls from 100% at short range to 33% at long range, which is the inverse of the crystal's electronic permittivity, and is half way between at 0.3 Å. Where a band edge is made of d levels whose shell isn't full, DD-RSH-CAM's gap can be far too wide: by 1 to 3 eV in the monoxides from MnO to NiO (Liu et al., 2020, J. Phys.: Condens. Matter 32, 015502). In our tests it is 0.7 eV too wide in TiO₂, whose shell is empty, and in LiCoO₂, whose cobalt has no moment, it is 6.5 eV where HSE06 gives 4.2.", "The study in r²SCAN has these doubts. At a charge of −1, but for the move of the conduction-band bottom to HSE06's, electrons are bound hardly more deeply than in the perfect crystal, if at all, and may lie on the host. So that charge isn't counted. A charge more negative than −1 would be unusual for this defect, and isn't counted. Its last electrons may be trapped on the host's atoms beside it. Whether a charge more negative than +1 is stable isn't known, since that turns on an energy that this method can't give. The hybrid ran only on its structures, so a level beside a charge of −1 and −2 isn't settled here either.", "As the Fermi level rises through the gap, the defect's charge seems to go from +1 to −1, then −2, then −3. (+1/−1) isn't settled, and came out 6.44 eV above the valence-band top and 1.84 eV below the conduction-band bottom. It takes more than one electron at once (negative U), and there the charge 0 lies 0.43 eV higher. (−1/−2) isn't settled, and came out 7.19 eV above the valence-band top and 1.09 eV below the conduction-band bottom. (−2/−3) isn't settled, and came out 8.04 eV above the valence-band top and 0.24 eV below the conduction-band bottom.", "Counting from the valence-band top, the study from r²SCAN's energies, in HSE06's gap of 6.1 eV, has (+1/−1) at 4.80 eV; (−1/−2) at 5.56 eV. That puts (+1/−1) 1.28 eV and (−1/−2) 0.53 eV below HSE06's conduction-band bottom. Not all of that study's levels are settled.", "At a charge of +1, it has 1 B at 1.46 Å, where O had 1 B at 1.36 Å. At a charge of −1, it has 3 Sr at 2.38 to 2.59 Å, 1 B at 2.52 Å and 3 O at 2.68 to 2.81 Å, where O had 1 B at 1.36 Å, 2 O at 2.39 Å and 3 Sr at 2.52 to 2.79 Å, and lies 0.4 Å off the site, and one B atom has moved 0.9 Å away from the defect's site. At a charge of −2, with one unpaired electron and 73% of the atoms' spin on one Zr, it has 3 Sr at 2.33 to 2.52 Å and 3 O at 2.76 Å, where O had 1 B at 1.36 Å, 2 O at 2.39 Å and 2 Sr at 2.52 to 2.59 Å (of which 1 B is now 2.98 Å away), and lies 0.6 Å off the site, and one B atom has moved 1.1 Å away from the defect's site. At a charge of −3, it has 4 Sr at 2.34 to 2.83 Å and 3 O at 2.74 to 2.83 Å, where O had 1 B at 1.36 Å, 2 O at 2.39 Å and 3 Sr at 2.52 to 2.79 Å (of which 1 B is now 2.89 Å away), and lies 0.4 Å off the site, and one B atom has moved 1.2 Å away from the defect's site.", "At a charge of −1, DD-RSH-CAM leaves a force of 0.9 eV/Å, net of any in the perfect cell, on an atom, so that state might gain up to some tenths of an eV by relaxing.", "That near the conduction-band bottom, and at so high a charge, (−2/−3) may not lie in the gap at all, given the error of the correction for the cell's size."]}, "run_times": {"this_property": ["Our DFT code, r²SCAN DFPT permittivity and Born charges with their ground state (32 atoms, 3×3×3 k-mesh, further k-points of its own for the field's response): 20 s on 16 vCPUs (AMD EPYC).", "Our DFT code, RPA@r²SCAN dielectric matrix at one q-point with its ground state (32 atoms, 1 k-point, 1,703 empty bands, 150 eV screening cutoff): 39 s on 16 vCPUs (AMD EPYC).", "Our DFT code, DD-RSH-CAM single point (32 atoms, 3×3×3 k-mesh): 48 s on 16 vCPUs (AMD EPYC).", "Our DFT code, DD-RSH-CAM's screened stand-in single point with band energies (32 atoms, 3×3×3 k-mesh, bands at 1 k-point): 2.9 min on 16 vCPUs (Intel Xeon).", "Our DFT code, r²SCAN single point (32 atoms, 3×3×3 k-mesh): 9 s on 4 vCPUs (Intel Xeon 6975P-C).", "Our DFT code, HSE06 single point with band energies (32 atoms, 3×3×3 k-mesh, bands at 1 k-point): 1.8 min on 16 vCPUs (AMD EPYC).", "Our DFT code, r²SCAN single point with band energies (32 atoms, 54 k-points, bands at 4 k-points): 10 s on 16 vCPUs (AMD EPYC).", "Our DFT code, r²SCAN DFPT Γ-point phonons, permittivity and Born charges with their ground state (32 atoms, 3×3×3 k-mesh, further k-points of its own for the field's response): 59 s on 16 vCPUs (AMD EPYC).", "pydefect, finite-size charge corrections, 24 runs: 2 to 4 s each on 4 vCPUs, summing to 64 s.", "Its runs, timed or not, include those on the perfect crystal, and the semilocal search for the defect's structures."]}}